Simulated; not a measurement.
{"formula": "Ni6GaSn", "space_group": "P4/mmm", "property": "altermagnetism and spin splitting", "method": {"name": "r²SCAN", "program": "dft", "known_error": "Its classing of a given order agreed with a second analysis for all 137 antiferromagnets in our tests, so it is as sure as the calculated order and structure."}, "notes": ["The values leave out spin–orbit coupling.", "The remaining notes are on the crystal's structure and ground state.", "r²SCAN can give a metal moments that are too large, or that the real one lacks, and can choose the wrong order."], "caution": "The crystal's structure or ground state is in some doubt; see the notes after the results.", "values": {"is_altermagnet": false, "largest_spin_moment_within_a_sphere_μB": 0.52}, "structure": {"cell": {"a": 3.631, "c": 7.177}, "sites": [["Ni", "1a", 0, 0, 0], ["Ni", "1b", 0, 0, 0.5], ["Ni", "4i", 0, 0.5, 0.2369], ["Ga", "1c", 0.5, 0.5, 0], ["Sn", "1d", 0.5, 0.5, 0.5]], "relaxed_in": "r²SCAN", "starting_structure": "a calculated one, made by putting other elements into a structure from the Materials Project or the Crystallography Open Database and relaxing it with the learned potential PET-OMat"}, "ground_state": {"method": "r²SCAN", "program": "dft", "energy_above_hull_meV_per_atom": 9, "magnetic_order": "antiferromagnetic", "kind_of_order_is_decided_in_this_method": false}, "notes_on_the_results": {"notes": ["In the calculated order, spins are parallel out to 3.63 Å, and opposed in all of the Ni3–Ni3 pairs at 3.78 Å and in none at 4.26 Å. An element's sites are numbered as they come in the structure. The real crystal's pattern can be another.", "It isn't an altermagnet, since a translation takes one spin's atoms to the other's, which makes the two spins' bands the same at every k-point. None of the orders that were searched is one.", "The remaining notes are on the crystal's structure and ground state.", "The magnetic order is undecided, since the lowest states are too close to rank with confidence."]}}